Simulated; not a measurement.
{"formula": "Na2MnGe2Se6", "space_group": "I4/mcm", "property": "relaxed structure and ground state", "method": {"name": "r²SCAN", "program": "dft", "in_general": "The crystal is relaxed with density functional theory in a plane-wave PAW code, using r²SCAN, a meta-GGA functional, with spin. DFT starts from a learned potential's guess (PET-MAD or PET-OMat) where that lies near the starting structure, and from the starting structure too where the guess goes far. A few collinear magnetic orders are tried wherever a moment survives, and the relaxation keeps the starting symmetry unless such an order lowers it. All this is at 0 K, for perfectly ordered crystals, without zero-point energy, spin–orbit coupling, a Hubbard U or long-range dispersion forces."}, "values": {"volume_Å3_per_atom": 26.91, "density_g_per_cm3": 4.04, "formation_energy_eV_per_atom": -0.758, "cohesive_energy_eV_per_atom": 3.33, "band_gap_eV": 1.63, "least_direct_gap_eV": 1.66, "magnetic_order": "antiferromagnetic", "net_spin_moment_μB_per_formula_unit": 0.0, "largest_atomic_spin_moment_μB": 4.31}, "structure": {"cell": {"a": 7.872, "c": 19.11}, "sites": [["Na", "8f", 0, 0, 0.1161], ["Mn", "4b", 0, 0.5, 0.25], ["Ge", "8g", 0, 0.5, 0.0842], ["Se", "8h", 0.1611, 0.6611, 0], ["Se", "16l", 0.168, 0.668, 0.3416]], "relaxed_in": "r²SCAN", "starting_structure": "a measured one from the Crystallography Open Database", "before_relaxation": {"space_group": "I4/mcm", "cell": {"a": 7.772, "c": 19.077}, "sites": [["Na", "8f", 0, 0, 0.113], ["Mn", "4b", 0, 0.5, 0.25], ["Ge", "8g", 0, 0.5, 0.0842], ["Se", "8h", 0.1624, 0.6624, 0], ["Se", "16l", 0.1705, 0.6705, 0.3423]]}}, "measured": ["Measured at 153 K: a = 7.772 Å and c = 19.077 Å (Zhou et al., Journal of Materials Chemistry C, 2016; COD 7235124). The relaxed volume is 2.8% larger. In the measured cell, the relaxed fractional coordinates put every atom within 0.06 Å of its measured place."], "notes_on_the_results": {"notes": ["Relaxed Na₂MnGe₂Se₆: space group I4/mcm, 22 atoms in the primitive cell, 26.91 Å³ per atom, 4.04 g/cm³", "Neighbours: Na has 8 Se (4 at 3.04 and 4 at 3.69 Å). Mn has 4 Se at 2.56 Å [MnSe₄ tetrahedron, angles 94 to 118°]. Ge has 4 Se (2 at 2.35 and 2 at 2.41 Å) [GeSe₄ tetrahedron, angles 96 to 114°]. Se1 has 2 Ge at 2.41 Å (84° apart) and 4 Na at 3.69 Å. Se2 has 1 Ge at 2.35 Å, 1 Mn at 2.56 Å (Ge–Se–Mn 80°) and 2 Na at 3.04 Å. The shortest Mn–Ge distance is 3.17 Å, Ge–Ge 3.22 Å and Na–Ge 3.98 Å.", "DFT ends in this structure both from the starting structure and from a learned potential's guess.", "Formation energy: −0.758 eV per atom, from bcc Na (space group Im-3m), antiferromagnetic δ-Mn (space group Im-3m, lower in r²SCAN than its usual form), Ge (space group Fd-3m) and trigonal Se (space group P3_121).", "Magnetism: antiferromagnetic, with no net moment. Spins are opposed in all of the Mn–Mn pairs at 5.57 Å and in none at 7.87 Å. The spins form alternating (100) layers, 3.9 Å apart. The moments within atomic spheres, whose radii are about 0.4 of each atom's shortest bond and so grow with it, are Mn ±4.31 μB.", "This is the lowest state found from seven collinear starts. On the structure relaxed from parallel spins, rougher runs with fewer k-points give the states these energies in meV per Mn, by the share of Mn–Mn pairs that are opposed: this order (all at 5.57 Å and none at 9.56 Å), −6.1; half at 5.57 Å and half at 9.56 Å, −4.8; none at 5.57 Å and all at 9.56 Å, −4.6; half at 5.57 Å and all at 9.56 Å, −3.8; parallel, 0. With the full k-points, and relaxed only where that promised a gain, this state lies 6.7 meV per Mn below parallel spins. Relaxing this order promised next to no gain, so its structure is the one to which the parallel start relaxed. The list leaves out further states, from −3.5 up.", "Band gap (r²SCAN): 1.63 eV, indirect. The least direct gap is 1.66 eV. That is in the zone of the magnetic cell, which is twice as large as the crystal's primitive cell and folds its bands."]}, "run_times": {"this_calculation": ["r²SCAN single point, 6 runs (22 atoms, spin-polarised): from 21 s (16 k-points, light settings) to 46 s (32 k-points, light settings) on 4 vCPUs (Intel Xeon), summing to 3.8 min.", "r²SCAN single point, 8 runs (spin-polarised): from 12 s (44 atoms, 8 k-points, light settings) to 31 s (44 atoms, 32 k-points) on 16 vCPUs, summing to 2.7 min.", "r²SCAN relaxation, 2 runs (22 atoms, spin-polarised): 23 s (16 k-points, 6 steps) and 23 s (9 k-points, 5 steps) on 16 vCPUs (Intel Xeon).", "r²SCAN single point with band energies, 3 runs (44 atoms, 32 k-points, spin-polarised): from 70 s (bands at 16 k-points) to 2.8 min (bands at 7 k-points) on 16 vCPUs (Intel Xeon), summing to 5.2 min.", "Together these used 2.6 vCPU-hours."]}}